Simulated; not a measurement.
{"formula": "BiOBr", "space_group": "P4/nmm", "property": "Seebeck coefficient against doping and temperature", "of": {"carriers": "electrons"}, "method": {"name": "Boltzmann equation at a constant relaxation time, on r²SCAN's bands with spin–orbit coupling and without rVV10", "program": "The DFT code and BoltzTraP2 26.3.1", "known_error": "In our only tests with gaps over 1 eV in r²SCAN, on three oxides and TiCoSb, whose gaps reach 2.2 eV, it fell short of all 14 measured coefficients, typically by a third. Our checks add no k-points between the lines that a note describes, so a value can occasionally be off by several times what they show, above all where many bands cross near an edge, as in a supercell."}, "notes": ["Each mass is that of one parabolic band with as many electrons and the same conductivity or Seebeck coefficient.", "The values without an axis are for grains of all orientations side by side.", "While one sign of carrier conducts, the coefficient depends on how the relaxation time changes with energy, and not on its length. The second set of values has scattering in proportion to the density of states, which in doped crystals missed measurements by more, nearly always falling short, and sometimes had the wrong sign.", "Doping only moves the Fermi level in the static crystal's bands, which is crude at 10²¹ per cm³. Phonon drag and polarons are left out, and whether the crystal can be so doped or so heated isn't calculated.", "The remaining notes are on the crystal's structure and ground state.", "Without spin–orbit coupling, a wide gap in r²SCAN+rVV10 of an oxide of Bi is typically within about 10% of the measured edge of absorption.", "With spin–orbit coupling a gap in r²SCAN+rVV10 is usually too narrow, so it needn't be nearer the real one than the gap without."], "values": {"net_doping_per_cm3": [1e+18, 1e+19, 1e+20, 1e+21], "seebeck_coefficient_microvolt_per_K": {"300 K": [-422, -229, -83, -18], "600 K": [-518, -322, -149, -40], "900 K": [-578, -381, -196, -66]}, "seebeck_coefficient_with_scattering_by_density_of_states_microvolt_per_K": {"300 K": [-383, -190, -39, 4], "600 K": [-461, -265, -92, 6], "900 K": [-512, -316, -133, 0]}, "seebeck_coefficient_by_axis_microvolt_per_K": {"a": {"300 K": [-422, -229, -83, -18], "600 K": [-518, -323, -149, -41], "900 K": [-578, -381, -196, -67]}, "c": {"300 K": [-429, -233, -78, -13], "600 K": [-517, -320, -145, -32], "900 K": [-574, -377, -192, -57]}}, "conductivity_over_relaxation_time_1e18_per_ohm_m_s": {"300 K": [0.064, 0.64, 6.1, 43], "600 K": [0.062, 0.61, 5.9, 42], "900 K": [0.058, 0.58, 5.6, 40]}, "conductivity_over_relaxation_time_by_axis_1e18_per_ohm_m_s": {"a": {"300 K": [0.088, 0.88, 8.4, 60], "600 K": [0.085, 0.84, 8.2, 58], "900 K": [0.08, 0.8, 7.7, 55]}, "c": {"300 K": [0.016, 0.16, 1.5, 10], "600 K": [0.015, 0.15, 1.4, 9.7], "900 K": [0.014, 0.14, 1.4, 9.1]}}, "fermi_level_above_the_conduction_band_bottom_eV": {"300 K": [-0.06, 0.0, 0.13, 0.48], "600 K": [-0.18, -0.06, 0.1, 0.47], "900 K": [-0.33, -0.14, 0.07, 0.44]}, "conductivity_mass_in_electron_masses": {"300 K": [0.44, 0.44, 0.46, 0.65], "600 K": [0.46, 0.46, 0.48, 0.67], "900 K": [0.48, 0.49, 0.5, 0.71]}, "seebeck_mass_in_electron_masses": {"300 K": [0.57, 0.57, 0.62, 0.59], "600 K": [0.61, 0.61, 0.65, 0.67], "900 K": [0.64, 0.64, 0.66, 0.76]}, "highest_power_factor_over_relaxation_time_1e10_W_per_m_K2_s": {"300 K": 4.4, "600 K": 14, "900 K": 23}, "doping_at_that_power_factor_per_cm3": {"300 K": 2e+20, "600 K": 2e+20, "900 K": 2e+20}, "seebeck_coefficient_at_that_power_factor_microvolt_per_K": {"300 K": -66, "600 K": -121, "900 K": -140}, "with_a_coefficient_of_at_least_100_microvolt_per_K": {"highest_power_factor_over_relaxation_time_1e10_W_per_m_K2_s": {"300 K": 4.1}, "doping_at_that_power_factor_per_cm3": {"300 K": 5e+19}, "seebeck_coefficient_at_that_power_factor_microvolt_per_K": {"300 K": -119}}, "gap_of_these_bands_eV": 2.21}, "structure": {"origin_choice": 2, "cell": {"a": 3.919, "c": 8.161}, "sites": [["Bi", "2c", 0.25, 0.25, 0.1525], ["O", "2a", 0.75, 0.25, 0], ["Br", "2c", 0.25, 0.25, 0.6576]], "relaxed_in": "r²SCAN+rVV10", "starting_structure": "a measured one from the Crystallography Open Database"}, "ground_state": {"method": "r²SCAN+rVV10", "program": "dft", "energy_above_hull_meV_per_atom": 0, "magnetic_order": "none"}, "notes_on_the_results": {"notes": ["The bands have a gap of 2.21 eV, against a gap of 2.55 eV without spin–orbit coupling.", "Within 0.3 eV of their bottom, the conduction bands have minima at Z (one valley) and at Z (one valley, 0.15 eV higher). Valleys with a barrier of under 15 meV between them count as one. Where two bands cross, the interpolation can make the crossing look like a valley.", "The sums count the calculated bands' states within 1.2 eV of the band edges, with BoltzTraP2's limit on the Fermi function's argument (fd._FD_XMAX) set to 60. For the second set, our script finds the mean squared velocity at each energy in bins of 0.005 meV, on up to eight randomly shifted k-meshes.", "BoltzTraP2 interpolated the bands from 433 k-points that symmetry leaves distinct, and misses further points near the edges by about 1 meV. The crystal's lattice planes lie up to 8.2 Å apart, so each k-point near a band edge was put on a line of 12 across the zone, at right angles to those planes. As a check, the sums were repeated with lines of half as many, and with a Fourier series that is smoother from one line to the next, each time with other random shifts. That changes the given tables of Seebeck coefficients and conductivities by 1% or less, with a coefficient's size taken as at least 86 μV/K and at most 500.", "The highest power factor is sought among the dopings of 10¹⁷ to 10²¹ per cm³ that give the coefficient the carriers' own sign, and leave the Fermi level within 0.5 eV of the gap. At 300 K its coefficient is under 100 μV/K in size, so the carriers' own conduction of heat would leave a poor thermoelectric."]}, "run_times": {"this_property": ["r²SCAN single point, 2 runs (6 atoms): 3 s (64 k-points) and 5 s (294 k-points) on 4 vCPUs (AMD EPYC).", "r²SCAN single point with band energies, 2 runs (6 atoms, 64 k-points): 4 s (bands at 17 k-points) and 6 s (bands at 71 k-points) on 4 vCPUs (AMD EPYC).", "r²SCAN+SOC single point with band energies (6 atoms, 64 k-points, bands at 40 k-points): 13 s on 4 vCPUs (AMD EPYC).", "r²SCAN+SOC single point with band energies, 2 runs (6 atoms, 64 k-points): 7 s (bands at 71 k-points) and 13 s (bands at 141 k-points) on 16 vCPUs (AMD EPYC).", "r²SCAN+SOC single point with band energies (6 atoms, 64 k-points, bands at 227 k-points): 2.6 min on 4 vCPUs (Intel Xeon).", "BoltzTraP2, band interpolation and Boltzmann transport, 3 runs (6 atoms, 8 bands): from 17 s (433 irreducible k-points) to 19 s (271 irreducible k-points) on 4 vCPUs (AMD EPYC), summing to 54 s.", "BoltzTraP2, band interpolation and search for valleys (6 atoms, 8 bands, 212 irreducible k-points): 3 s on 4 vCPUs (AMD EPYC).", "Together these used 22 vCPU-minutes."]}}